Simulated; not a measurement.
{"formula": "PbHgPaBr6", "space_group": "P-31c", "property": "band gap", "method": {"name": "HSE06, without phonons or spin–orbit coupling", "program": "dft", "known_error": "We have no test on such magnets, and in our tests on four magnetic dioxides of actinides HSE06 missed the measured gap by 0.3 eV on average."}, "notes": ["The least direct gap is taken within one spin.", "Spin–orbit coupling, which is left out, may narrow this gap.", "In our tests on 186 insulators with lead, it took 0.3 eV off the gap in the median, and up to 1.4.", "HSE06's band edges were sought on its k-mesh, at points where the ground state's bands lie at or near their edges, and where its own levels pointed to a narrower gap. So a place that symmetry doesn't fix is usually taken from those bands, and is only rough.", "HSE06 with spin–orbit coupling isn't set up here for magnets.", "Coordinates of k are in the reciprocal axes of the conventional cell.", "The remaining notes are on the crystal's structure and ground state.", "Few compounds of Pa have been made, so a missing competing phase is likelier than usual.", "A partly filled 5f shell has several states in r²SCAN, and a calculation can end in one that is up to 0.1 eV per atom above the lowest, with another gap and another ranking of the magnetic orders.", "r²SCAN puts the filled 5f levels of protactinium too high and the empty ones too low, so the real gap may be much wider than r²SCAN's, as it was by 1.5 to 2 eV in our tests of three dioxides.", "The ground state's two gaps alone don't show whether spin–orbit coupling has inverted the bands.", "r²SCAN+rVV10 can choose the wrong magnetic order, or give one to a crystal that really has none."], "caution": "The crystal's structure or ground state is in some doubt; see the notes after the results.", "values": {"band_gap_eV": 2.75, "gap_type": "indirect", "valence_top_at": "Γ", "conduction_bottom_at": "near k = (0.67, −0.33, 0.33)", "least_direct_gap_eV": 2.8, "least_direct_gap_at": "Γ", "band_gap_with_spin_orbit_eV": null}, "structure": {"cell": {"a": 7.673, "c": 14.142}, "sites": [["Pb", "2c", "1/3", "2/3", 0.25], ["Hg", "2b", 0, 0, 0], ["Pa", "2d", "2/3", "1/3", 0.25], ["Br", "12i", 0.0207, 0.3903, 0.6326]], "relaxed_in": "r²SCAN+rVV10", "starting_structure": "a calculated one from the Alexandria database"}, "ground_state": {"method": "r²SCAN+rVV10", "program": "dft", "energy_above_hull_meV_per_atom": 92, "band_gap_eV": 1.25, "band_gap_with_spin_orbit_eV": 0.99, "magnetic_order": "ferromagnetic", "kind_of_order_is_decided_in_this_method": false}, "notes_on_the_results": {"notes": ["Both edges belong to the majority spin.", "The remaining notes are on the crystal's structure and ground state.", "The crystal's relaxation moved far from the starting structure.", "The crystal's strongest bonds, judged by their lengths, formed layers before its relaxation, and now form a three-dimensional network.", "The ground state's moments on protactinium are the spins alone, without the orbital moments that spin–orbit coupling brings. The real moments on protactinium, and their order, may be quite different, or they may vanish.", "The magnetic order is undecided, since the lowest states are too close to rank with confidence. The spins lie 7.7 Å or more apart and hardly couple, so they would be paramagnetic at all but the lowest temperatures."]}, "run_times": {"this_property": ["HSE06 single point with band energies (18 atoms, 12 k-points, bands at 2 k-points, spin-polarised): 2.8 min on 16 vCPUs (AMD EPYC).", "HSE06 single point with band energies (18 atoms, 12 k-points, bands at 2 k-points, spin-polarised): 2.9 min on 32 vCPUs (Intel Xeon).", "PBEsol+U single point, 2 runs (18 atoms, 4 k-points, spin-polarised): 16 to 17 s each on 4 vCPUs (Intel Xeon).", "PBEsol+U search for the lowest filling of the orbitals (18 atoms, 4 k-points, spin-polarised, light settings): 13 s on 4 vCPUs (Intel Xeon).", "Together these used 2.3 vCPU-hours."]}}